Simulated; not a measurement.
{"formula": "C12H11ClN4O", "space_group": "P-1", "property": "band gap under pressure", "method": {"name": "r²SCAN+rVV10, from cells of slightly less and more volume with the shape and atoms relaxed, at 0 K", "program": "dft", "known_error": "In our tests of r²SCAN on nine mostly stiff crystals without moments, the gap's dE/d ln V was on average 1.0 eV from the measured one and its dE/dP 7 meV per GPa, though a soft crystal's error per GPa can be many times that."}, "notes": ["The remaining notes are on the crystal's structure and ground state.", "In a crystal of molecules, the gap in r²SCAN+rVV10 was typically 35 to 45% narrower than by G₀W₀ in our tests."], "caution": "Some of these results are doubtful; see the notes after them.", "values": {"gap_slope_with_pressure_meV_per_GPa": null, "gap_slope_with_log_volume_eV": null, "least_direct_gap_slope_with_log_volume_eV": null, "hydrostatic_bulk_modulus_GPa": null}, "structure": {"cell": {"a": 6.856, "b": 7.725, "c": 10.863, "alpha": 83.12, "beta": 80.72, "gamma": 85.86}, "sites": [["C", "2i", 0.0146, 0.1885, 0.2783], ["C", "2i", 0.0541, 0.2514, 0.3903], ["C", "2i", 0.164, 0.8936, 0.7062], ["C", "2i", 0.1548, 0.5762, 0.2227], ["C", "2i", 0.1692, 0.1821, 0.1693], ["C", "2i", 0.2265, 0.864, 0.4983], ["C", "2i", 0.2249, 0.6987, 0.124], ["C", "2i", 0.2793, 0.3652, 0.5084], ["C", "2i", 0.2873, 0.467, 0.2851], ["C", "2i", 0.4277, 0.7148, 0.0887], ["C", "2i", 0.44, 0.3935, 0.8488], ["C", "2i", 0.4905, 0.4827, 0.249], ["H", "2i", -0.0031, 0.5664, 0.2526], ["H", "2i", 0.1209, 0.7823, 0.0755], ["H", "2i", 0.2093, 0.4837, 0.5455], ["H", "2i", 0.24, 0.2526, 0.5754], ["H", "2i", 0.32, 0.1914, 0.1914], ["H", "2i", 0.2823, 0.3818, 0.8781], ["H", "2i", 0.3143, 0.8471, 0.3126], ["H", "2i", 0.439, 0.3738, 0.493], ["H", "2i", 0.4069, 0.604, 0.7037], ["H", "2i", 0.4738, 0.9559, 0.3867], ["H", "2i", 0.4838, 0.8113, 0.013], ["O", "2i", 0.1466, 0.1621, 0.0631], ["N", "2i", 0.0612, 0.7811, 0.4994], ["N", "2i", 0.2162, 0.3445, 0.389], ["N", "2i", 0.2875, 0.9169, 0.6], ["N", "2i", 0.3459, 0.8948, 0.3892], ["Cl", "2i", 0.2342, 0.9847, 0.8289]], "relaxed_in": "r²SCAN+rVV10", "starting_structure": "a measured one from the Crystallography Open Database"}, "ground_state": {"method": "r²SCAN+rVV10", "program": "dft", "energy_above_hull_meV_per_atom": 256, "band_gap_eV": 2.82, "magnetic_order": "none"}, "notes_on_the_results": {"notes": ["Under pressure the cell's shape doesn't follow smoothly, so the numbers that follow may be far off, and don't count as results. With 2% less and more volume (steps of 0.02 in ln V), and the shape and atoms relaxed, the pressure changes by +0.29 and −0.24 GPa, which is a bulk modulus of 13.3 GPa. Each 1% of volume changes a by 0.30%, b by 0.54% and c by 0.16%, and the angles too. The r²SCAN+rVV10 gap changes by −18 meV when squeezed and by +19 meV when stretched, so dE/d ln V is 0.93 eV and dE/dP is −70.2 meV per GPa. The least direct gap changes by −16 meV when squeezed and by +18 meV when stretched, so its dE/d ln V is 0.85 eV and its dE/dP is −63.8 meV per GPa.", "Its elastic constants didn't settle whether the structure is mechanically stable, and these results are for it with its symmetry kept."]}, "run_times": {"this_property": ["r²SCAN+rVV10 relaxation in a fixed cell, 11 runs (58 atoms, 84 k-points): from 50 s (1 step) to 2.4 min (9 steps) on 16 vCPUs (Intel Xeon), summing to 19 min.", "r²SCAN+rVV10 single point with band energies, 3 runs (58 atoms, 18 k-points): from 10 s (bands at 37 k-points) to 30 s (bands at 41 k-points) on 16 vCPUs, summing to 55 s.", "Together these used 5.3 vCPU-hours."]}}